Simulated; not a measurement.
{"series": "Knocking Hf, kicked with one shared ligand, off bare monoclinic HfO₂(-111), along the normal, after a modification (O replaced by S)", "what_changes": "the coverage, and with it the site", "about": "These values are gathered from the members' own records, and the series may have further members that aren't given here. A pair of members is compared in the methods that have both. The methods disagree on it if two put it in opposite orders, each by more than any stated margin, and it's otherwise too close to tell if one is within that margin. Signs are counted likewise. A percentage is null where the mean size is within the margin. Agreement between methods doesn't show that they're right.", "quantities": [{"quantity": "the least kick that takes it off, in eV", "methods_and_checks": ["Molecular dynamics in r²SCAN in VASP, on few k-points, with each threshold found to within 3%. Where surfaces are compared, each has one site, chosen for its few bonds to the host, and beside a foreign atom if any is. It needn't be the easiest site. A group's atoms all get the same velocity, and the threshold for a recoil of just one of them could be quite different. A sample was searched again in other functionals. Three thresholds in r²SCAN were checked against electron-beam damage. A threshold's largest part is the energy to free an atom, which was checked by 24 elements' cohesive energies, without zero-point or spin–orbit terms. In r²SCAN those are a mean of 0.36 eV (6%) off, and the differences between elements 0.51 eV (25%), of which 94% have the right sign. The three thresholds meet the marks that were set beforehand, and those differences miss theirs, of 20%. Neither check has a surface of this sort, so it's unchecked."], "members": [{"member": "4 in the cell, or 3.1 per nm²: HfS from atom 98, with 6 bonds to Hf, O and S", "note": "HfS₂ leaves. Its own record lists doubts.", "r²SCAN": 16.8}, {"member": "7 in the cell, or 5.3 per nm²: HfS from atom 93, with 6 bonds to Hf, O and S", "note": "HfS₂ leaves. Its own record lists doubts.", "r²SCAN": 18.8}, {"member": "9 in the cell, or 6.9 per nm²: HfS from atom 80, with 5 bonds to Hf and S", "note": "HfS₃ leaves.", "r²SCAN": 16.2}]}, {"quantity": "the frozen removal energy, in eV", "methods_and_checks": ["In VASP, on few k-points. The energy to take the kicked atoms far away with every atom frozen, theirs and the slab's, as single points on the r²SCAN structure. The slab and the free atoms are each neutral, and each the lowest that a few starting spins led to. The other methods start from r²SCAN's electronic states, and only rVV10 has long-range dispersion. Nothing relaxes, so it's more than a desorption energy. It can't be measured."], "members": [{"member": "4 in the cell, or 3.1 per nm²: HfS from atom 98, with 6 bonds to Hf, O and S", "note": "Its own record lists doubts.", "r²SCAN": 17.65, "r²SCAN+rVV10": 18.13, "PBEsol": 17.24, "RPBE": 14.95, "HSE06": 17.69}, {"member": "7 in the cell, or 5.3 per nm²: HfS from atom 93, with 6 bonds to Hf, O and S", "note": "Its own record lists doubts.", "r²SCAN": 14.94, "r²SCAN+rVV10": 15.43, "PBEsol": 14.64, "RPBE": 12.46, "HSE06": 14.89}, {"member": "9 in the cell, or 6.9 per nm²: HfS from atom 80, with 5 bonds to Hf and S", "r²SCAN": 12.96, "r²SCAN+rVV10": 13.38, "PBEsol": 12.97, "RPBE": 11.13, "HSE06": 12.83}], "agreement": {"margin": 0.1, "all methods": {"on_each_member's_sign": {"agree": 3, "disagree": 0}, "on_each_pair's_order": {"agree": 3, "disagree": 0}}, "r²SCAN+rVV10 against r²SCAN": {"on_each_member's_sign": {"agree": 3, "disagree": 0}, "on_each_pair's_order": {"agree": 3, "disagree": 0}, "mean_difference": 0.463, "mean_absolute_difference_as_percent_of_the_mean_size": 3.1, "mean_absolute_difference_in_changes_between_members_as_percent_of_their_mean_size": 1.5}, "PBEsol against r²SCAN": {"on_each_member's_sign": {"agree": 3, "disagree": 0}, "on_each_pair's_order": {"agree": 3, "disagree": 0}, "mean_difference": -0.233, "mean_absolute_difference_as_percent_of_the_mean_size": 1.6, "mean_absolute_difference_in_changes_between_members_as_percent_of_their_mean_size": 9.0}, "RPBE against r²SCAN": {"on_each_member's_sign": {"agree": 3, "disagree": 0}, "on_each_pair's_order": {"agree": 3, "disagree": 0}, "mean_difference": -2.34, "mean_absolute_difference_as_percent_of_the_mean_size": 15.4, "mean_absolute_difference_in_changes_between_members_as_percent_of_their_mean_size": 18.6}, "HSE06 against r²SCAN": {"on_each_member's_sign": {"agree": 3, "disagree": 0}, "on_each_pair's_order": {"agree": 3, "disagree": 0}, "mean_difference": -0.0467, "mean_absolute_difference_as_percent_of_the_mean_size": 0.5, "mean_absolute_difference_in_changes_between_members_as_percent_of_their_mean_size": 3.6}}}]}